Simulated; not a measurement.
{"formula": "Co8Ge2B3", "space_group": "Pmmn", "property": "relaxed structure and formation energy", "method": {"name": "r²SCAN", "program": "dft", "known_error": "On magnetic metals in our tests, it missed measured formation enthalpies by 0.08 eV per atom and volumes by 2% on average. Its competing phases and elements may have used any of our builds. Put on one zero, their energies agreed within 0.13 meV per atom in nine of ten, but about one magnetic run in fifty ended in another state."}, "notes": ["The hull is built from a list of measured and predicted phases of these elements, in the same method. Most of those were relaxed by a learned potential and then loosely by DFT, which in a few left the potential's cell as it was.", "In our tests the cohesive energies of 22 transition metals missed by 0.4 eV per atom on average, and a compound carries its elements' errors in proportion.", "The states at the Fermi level are averaged over about 0.1 eV.", "A label such as Co1 counts that element's sites, in the structure's order.", "Our list of phases has no other structure of this formula, so none was compared.", "r²SCAN puts the magnetic metals Cr, Fe and Co too low in energy beside many of their compounds, so one that has been made can seem unstable, most of all where that element is among its competing phases. In our tests, the formation energies of CoSb, Co₂P, Zr₂Co, HfCo₂, FeGe, FeSi and Cr₃Si lay about 0.1 to 0.2 eV per atom above measured ones, but those of Pt's alloys with Cr or Fe (CrPt₃, FePt, FePt₃ and Fe₃Pt) lay about as far below.", "r²SCAN can give a metal moments that are too large, or that the real one lacks, and can choose the wrong order."], "caution": "Some of these results are doubtful; see the notes after them.", "structure": {"origin_choice": 2, "cell": {"a": 2.848, "b": 14.964, "c": 6.008}, "sites": [["Co", "2a", 0.25, 0.25, 0.0427], ["Co", "2b", 0.25, 0.75, 0.3031], ["Co", "4e", 0.25, 0.0233, 0.2193], ["Co", "4e", 0.25, 0.1082, 0.6239], ["Co", "4e", 0.25, 0.6662, 0.6781], ["Ge", "4e", 0.25, 0.6165, 0.0452], ["B", "2a", 0.25, 0.25, 0.4483], ["B", "4e", 0.25, 0.5322, 0.5465]], "relaxed_in": "r²SCAN", "before_relaxation": {"source": "a guess, made by putting other elements into another crystal's structure, and relaxing or resizing it with learned potentials", "space_group": "Pmmn", "origin_choice": 2, "cell": {"a": 2.827, "b": 14.895, "c": 6.046}, "sites": [["Co", "2a", 0.25, 0.25, 0.032], ["Co", "2b", 0.25, 0.75, 0.3165], ["Co", "4e", 0.25, 0.0254, 0.2124], ["Co", "4e", 0.25, 0.106, 0.6206], ["Co", "4e", 0.25, 0.6659, 0.6801], ["Ge", "4e", 0.25, 0.6183, 0.0502], ["B", "2a", 0.25, 0.25, 0.4379], ["B", "4e", 0.25, 0.5326, 0.5447]]}}, "values": {"formation_energy_eV_per_atom": -0.095, "energy_above_hull_meV_per_atom": 69, "cohesive_energy_eV_per_atom": 5.03, "band_gap_eV": 0.0, "states_at_fermi_level_per_eV_per_atom": 0.44, "unenhanced_sommerfeld_coefficient_mJ_per_K2_per_mol_of_atoms": 1.04, "density_g_per_cm3": 8.42, "volume_Å3_per_atom": 9.85, "magnetic_order": "antiferromagnetic", "kind_of_order_is_decided_in_this_method": false, "net_moment_μB_per_formula_unit": 0.0, "dimensions_of_bonding": 3, "is_polar": false, "nearest_neighbours_Å": {"B–B": 1.81, "Co–B": 2.01, "Co–Ge": 2.33}, "neighbours": {"Co1": "1 B at 2.44 Å, 4 Ge at 2.51 Å and 8 Co (2 at 2.52, 4 at 2.53 and 2 at 2.85 Å)", "Co2": "2 B at 2.06 Å (87° apart), 8 Co (2 at 2.52, 2 at 2.58 and 4 at 2.59 Å) and 2 Ge at 2.53 Å", "Co3": "3 B (2 at 2.01 and 1 at 2.13 Å), 3 Ge (1 at 2.34 and 2 at 2.55 Å) and 5 Co (2 at 2.61, 2 at 2.64 and 1 at 2.74 Å)", "Co4": "4 B (2 at 2.09, 1 at 2.15 and 1 at 2.37 Å), 2 Ge at 2.45 Å and 7 Co at 2.46 to 2.74 Å", "Co5": "3 B (2 at 2.04 and 1 at 2.16 Å), 1 Ge at 2.33 Å and 8 Co at 2.46 to 2.64 Å", "Ge": "9 Co at 2.33 to 2.55 Å and 2 Ge at 2.85 Å", "B1": "9 Co (6 at 2.04 to 2.06 and 3 at 2.37 to 2.44 Å)", "B2": "2 B at 1.81 Å (104° apart) and 7 Co at 2.01 to 2.16 Å"}, "lowest_mixture_of_other_formulas": [{"formula": "CoB", "space_group": "Pnma", "share_of_atoms": 0.462, "formation_energy_eV_per_atom": -0.287, "structure_is_from": "the Materials Project"}, {"formula": "CoGe", "space_group": "Pnma", "share_of_atoms": 0.308, "formation_energy_eV_per_atom": -0.104, "structure_is_by_analogy": true}, {"formula": "Co", "share_of_atoms": 0.231}], "energy_above_that_mixture_meV_per_atom": 69}, "notes_on_the_results": {"notes": ["DFT reaches this structure both by itself and after a learned potential has taken the relaxation's first steps. No distortion of lower symmetry was looked for, except any that an order of spins or orbitals brings, so the crystal may be unstable against one.", "The formation energy is relative to ferromagnetic fcc Co (lower in r²SCAN than its usual form), diamond Ge and α-rhombohedral B.", "The relaxed crystal is itself among the listed phases, one built by analogy with a form of Ni₈Ge₂B₃.", "The magnetic order is undecided, since the lowest states are too close to rank with confidence."]}, "run_times": {"relaxation_and_ground_state": ["The learned potential PET-OMat, first guess at the structure, which DFT may not use (26 atoms): 9 s on 4 vCPUs (Intel Xeon).", "r²SCAN single point, 2 runs (26 atoms, 36 k-points, spin-polarised): 37 to 38 s each on 4 vCPUs (AMD EPYC).", "r²SCAN single point, 74 runs: from 11 s (26 atoms, 180 k-points, light settings) to 4.8 min (26 atoms, 180 k-points, spin-polarised, light settings) on 16 vCPUs, summing to 70 min.", "r²SCAN relaxation, 7 runs (spin-polarised): from 27 s (26 atoms, 64 k-points, 5 steps) to 2.5 min (52 atoms, 117 k-points, 8 steps) on 16 vCPUs (AMD EPYC), summing to 10 min.", "r²SCAN single point (26 atoms, 180 k-points, spin-polarised, light settings): 4.1 min on 16 vCPUs (AMD EPYC).", "r²SCAN single point (26 atoms, 180 k-points, spin-polarised, light settings): 5.9 min on 32 vCPUs (AMD EPYC).", "r²SCAN single point, with its SCF unconverged (26 atoms, 180 k-points, spin-polarised, light settings): 9.9 min on 16 vCPUs (AMD EPYC).", "r²SCAN single point with band energies (26 atoms, 360 k-points, bands at 192 k-points, spin-polarised): 2.4 min on 16 vCPUs (AMD EPYC).", "Together these used 29 vCPU-hours."]}}